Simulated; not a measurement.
{"formula": "MnB4", "space_group": "P2_1/c", "property": "formation and cohesive energy", "units": {"formation energy": "eV per atom", "cohesive energy": "eV per atom"}, "notes": ["These energies are for 0 K, without zero-point motion, and without spin–orbit coupling unless their method names it.", "The starting structure is a calculated one from the Materials Project, with 20 atoms in the primitive cell.", "Each ground state has the lowest of a few collinear magnetic orders, which needn't be the real crystal's.", "A method without structure_from relaxed the crystal itself. Its time sums all of its runs on this crystal, with any search of magnetic orders. A method with structure_from starts from that ground state, whose runs its time leaves out, and so does one with relaxed_again_from, which then relaxes the crystal by its own method. Runs on elements and free atoms, which many crystals share, are mostly left out too. Machines differ, so like runs' times can differ severalfold. K-points are counted before symmetry."], "calculated": {"the local density approximation": [{"method": "LDA", "program": "our DFT code", "notes": ["Its PAW files were made for PBE, and in tests two programs' LDA formation energies typically differed by 0.01 eV per atom, and by 0.02 in oxides."], "values": {"formation energy": -0.334}, "magnetic_order": "none", "vCPU_hours": 1.4, "longest_run": "Our DFT code, LDA single point with band energies (20 atoms, 336 k-points, bands at 1,550 k-points): 57 s on 16 vCPUs (Intel Xeon)"}], "GGAs": [{"method": "AM05", "program": "VASP 6.6.1", "values": {"formation energy": -0.354}, "magnetic_order": "none", "notes_on_the_results": {"notes": ["Its formation energy is from fcc Mn (space group Fm-3m, not its usual form) and α-rhombohedral B (space group R-3m)."]}}, {"method": "BLYP", "program": "our DFT code", "values": {"formation energy": -0.209}, "magnetic_order": "none", "vCPU_hours": 1.4, "longest_run": "Our DFT code, BLYP single point (40 atoms, 96 k-points, spin-polarised, light settings): 43 s on 16 vCPUs (AMD EPYC)"}, {"method": "PBE", "program": "our DFT code", "values": {"formation energy": -0.289}, "magnetic_order": "none", "vCPU_hours": 1.6, "longest_run": "Our DFT code, PBE single point with band energies (20 atoms, 300 k-points, bands at 408 k-points): 40 s on 16 vCPUs (AMD EPYC)"}, {"method": "PBEsol", "program": "our DFT code", "values": {"formation energy": -0.33}, "magnetic_order": "none", "vCPU_hours": 1.3, "longest_run": "Our DFT code, PBEsol single point with band energies (20 atoms, 300 k-points, bands at 1,531 k-points): 44 s on 16 vCPUs (AMD EPYC)"}, {"method": "revPBE", "program": "our DFT code", "values": {"formation energy": -0.279}, "magnetic_order": "none", "vCPU_hours": 1.4, "longest_run": "Our DFT code, revPBE single point with band energies (20 atoms, 300 k-points, bands at 1,479 k-points): 76 s on 16 vCPUs (AMD EPYC)"}, {"method": "RPBE", "program": "our DFT code", "values": {"formation energy": -0.275}, "magnetic_order": "none", "vCPU_hours": 1.5, "longest_run": "Our DFT code, RPBE single point with band energies (20 atoms, 300 k-points, bands at 1,479 k-points): 52 s on 16 vCPUs (Intel Xeon)"}], "GGAs with dispersion forces": [{"method": "BEEF-vdW", "program": "VASP 6.6.1", "values": {"formation energy": -0.272}, "magnetic_order": "none"}, {"method": "optB86b-vdW", "program": "VASP 6.6.1", "values": {"formation energy": -0.309}, "magnetic_order": "none"}, {"method": "optB88-vdW", "program": "VASP 6.6.1", "values": {"formation energy": -0.275}, "magnetic_order": "none"}, {"method": "PBE+D3", "program": "our DFT code", "values": {"formation energy": -0.331}, "magnetic_order": "none", "vCPU_hours": 1.2, "longest_run": "Our DFT code, PBE+D3 single point with band energies (20 atoms, 300 k-points, bands at 1,531 k-points): 31 s on 16 vCPUs (AMD EPYC)"}, {"method": "rev-vdW-DF2", "program": "VASP 6.6.1", "values": {"formation energy": -0.308}, "magnetic_order": "none"}, {"method": "revPBE+D3", "program": "our DFT code", "values": {"formation energy": -0.353}, "magnetic_order": "none", "vCPU_hours": 1.4, "longest_run": "Our DFT code, revPBE+D3 single point (40 atoms, 132 k-points, spin-polarised, light settings): 60 s on 16 vCPUs (Intel Xeon)"}, {"method": "rVV10", "program": "VASP 6.6.1", "values": {"formation energy": -0.25}, "magnetic_order": "none"}, {"method": "vdW-DF-cx", "program": "VASP 6.6.1", "values": {"formation energy": -0.329}, "magnetic_order": "none", "notes_on_the_results": {"notes": ["Its formation energy is from antiferromagnetic fcc Mn (space group Fm-3m, not its usual form) and α-rhombohedral B (space group R-3m)."]}}, {"method": "vdW-DF2", "program": "VASP 6.6.1", "values": {"formation energy": -0.175}, "magnetic_order": "none"}, {"method": "vdW-DF3-opt2", "program": "VASP 6.6.1", "values": {"formation energy": -0.311}, "magnetic_order": "none", "notes_on_the_results": {"notes": ["Its formation energy is from antiferromagnetic fcc Mn (space group Fm-3m, not its usual form) and α-rhombohedral B (space group R-3m)."]}}], "meta-GGAs": [{"method": "LAK", "program": "VASP 6.6.1", "values": {"formation energy": -0.099}, "magnetic_order": "antiferromagnetic"}, {"method": "MS2", "program": "VASP 6.6.1", "notes": ["In our tests on magnetic metals, MS2's runs in VASP on one structure settled in states up to 0.17 eV per atom apart."], "values": {"formation energy": -0.235}, "magnetic_order": "antiferromagnetic", "notes_on_the_results": {"notes": ["Its formation energy is from antiferromagnetic distorted δ-Mn (space group I4/mmm, not its usual form) and α-rhombohedral B (space group R-3m)."]}}, {"method": "revTPSS", "program": "VASP 6.6.1", "notes": ["In our tests this functional took one or more elements, which it isn't run on, to energies that seem too low by over 0.1 eV per atom. A compound could do the same."], "values": {"formation energy": -0.319}, "magnetic_order": "none"}, {"method": "r²SCAN", "program": "our DFT code", "values": {"formation energy": -0.235, "cohesive energy": 5.83}, "magnetic_order": "antiferromagnetic", "vCPU_hours": 3.2, "longest_run": "Our DFT code, r²SCAN single point (20 atoms, 252 k-points, spin-polarised, light settings): 55 s on 16 vCPUs (Intel Xeon)", "notes_on_the_results": {"notes": ["Its formation energy is from antiferromagnetic δ-Mn (space group Im-3m, lower in r²SCAN than its usual form) and α-rhombohedral B (space group R-3m)."]}}, {"method": "r²SCAN", "program": "VASP 6.6.1", "values": {"formation energy": -0.233, "cohesive energy": 5.81}, "magnetic_order": "antiferromagnetic", "notes_on_the_results": {"notes": ["Its formation energy is from antiferromagnetic δ-Mn (space group Im-3m, lower in r²SCAN than its usual form) and α-rhombohedral B (space group R-3m)."]}}, {"method": "r²SCAN+D3", "program": "our DFT code", "values": {"formation energy": -0.257}, "magnetic_order": "antiferromagnetic", "vCPU_hours": 3.4, "longest_run": "Our DFT code, r²SCAN+D3 relaxation (20 atoms, 256 k-points, spin-polarised, 5 steps): 48 s on 16 vCPUs (Intel Xeon)"}, {"method": "r²SCAN+D4", "program": "our DFT code", "values": {"formation energy": -0.262}, "magnetic_order": "antiferromagnetic", "vCPU_hours": 3.5, "longest_run": "Our DFT code, r²SCAN+D4 single point (40 atoms, 132 k-points, spin-polarised, light settings): 56 s on 16 vCPUs (AMD EPYC)"}, {"method": "r²SCAN+rVV10", "program": "our DFT code", "values": {"formation energy": -0.251, "cohesive energy": 5.98}, "magnetic_order": "antiferromagnetic", "vCPU_hours": 4.0, "longest_run": "Our DFT code, r²SCAN+rVV10 relaxation (20 atoms, 256 k-points, spin-polarised, 6 steps): 2.2 min on 16 vCPUs (AMD EPYC)", "notes_on_the_results": {"notes": ["Its formation energy is from antiferromagnetic δ-Mn (space group Im-3m, lower in r²SCAN+rVV10 than its usual form) and α-rhombohedral B (space group R-3m)."]}}, {"method": "SCAN", "program": "VASP 6.6.1", "values": {"formation energy": -0.199}, "magnetic_order": "antiferromagnetic, undecided"}], "hybrid functionals": [{"method": "B3LYP", "program": "our DFT code", "values": {"formation energy": -0.031}, "magnetic_order": "antiferromagnetic", "vCPU_hours": 43, "longest_run": "Our DFT code, B3LYP relaxation (20 atoms, 96 k-points, spin-polarised, 12 steps): 75 min on 16 vCPUs (Intel Xeon)"}, {"method": "HSE06", "program": "our DFT code", "values": {"formation energy": -0.015}, "magnetic_order": "antiferromagnetic", "vCPU_hours": 39, "longest_run": "Our DFT code, HSE06 relaxation (20 atoms, 96 k-points, spin-polarised, 9 steps): 47 min on 16 vCPUs (Intel Xeon)"}, {"method": "HSEsol", "program": "our DFT code", "values": {"formation energy": -0.091}, "magnetic_order": "antiferromagnetic", "vCPU_hours": 36, "longest_run": "Our DFT code, HSEsol relaxation (20 atoms, 96 k-points, spin-polarised, 10 steps): 53 min on 16 vCPUs (Intel Xeon)"}, {"method": "PBE0", "program": "our DFT code", "values": {"formation energy": -0.019}, "magnetic_order": "antiferromagnetic", "vCPU_hours": 37, "longest_run": "Our DFT code, PBE0 relaxation (20 atoms, 96 k-points, spin-polarised, 7 steps): 39 min on 16 vCPUs (Intel Xeon)"}, {"method": "r²SCAN0", "program": "our DFT code", "values": {"formation energy": 0.101}, "magnetic_order": "antiferromagnetic", "vCPU_hours": 77, "longest_run": "Our DFT code, r²SCAN0 relaxation (20 atoms, 96 k-points, spin-polarised, 9 steps): 55 min on 16 vCPUs (Intel Xeon)"}, {"method": "r²SCANh", "program": "our DFT code", "values": {"formation energy": -0.11}, "magnetic_order": "antiferromagnetic", "vCPU_hours": 39, "longest_run": "Our DFT code, r²SCANh relaxation (20 atoms, 96 k-points, spin-polarised, 9 steps): 64 min on 16 vCPUs (Intel Xeon)"}]}, "without_a_value": [{"methods": ["PBE+U in our DFT code"], "why": "Our set-up doesn't run it: PBE+U's Hubbard U and elements' energies were fitted to oxides, and don't hold in an alloy."}, {"methods": ["OFR2 in VASP"], "why": "Our set-up doesn't run it."}], "notes_on_the_results": {"notes_on_several_methods": [{"methods": ["BLYP", "PBE", "PBEsol", "revPBE", "RPBE", "BEEF-vdW"], "note": "Its formation energy is from α-Mn (space group I-43m, taken as ferrimagnetic, unlike the real metal) and α-rhombohedral B (space group R-3m)."}, {"methods": ["optB86b-vdW", "optB88-vdW", "PBE+D3", "rev-vdW-DF2", "revPBE+D3", "rVV10", "vdW-DF2", "revTPSS"], "note": "Its formation energy is from antiferromagnetic γ-Mn (space group I4/mmm, not its usual form) and α-rhombohedral B (space group R-3m)."}, {"methods": ["LAK", "MS2", "r²SCAN", "r²SCAN+D3", "r²SCAN+D4", "r²SCAN+rVV10", "B3LYP", "HSE06", "HSE06+D3", "HSEsol", "PBE0", "r²SCAN0", "r²SCANh"], "note": "Its relaxed structure has space group Pnnm."}, {"methods": ["LAK", "r²SCAN+D3", "r²SCAN+D4", "SCAN", "B3LYP", "HSE06", "HSEsol", "PBE0", "r²SCAN0", "r²SCANh"], "note": "Its formation energy is from antiferromagnetic δ-Mn (space group Im-3m, not its usual form) and α-rhombohedral B (space group R-3m)."}]}}